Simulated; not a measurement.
{"formula": "TlAgSnS3", "space_group": "Pnma", "property": "Bader charges", "method": {"name": "r²SCAN, with Bader's analysis of the density", "program": "our DFT code", "known_error": "In our tests on over 100 crystals, our DFT code's and VASP's mean charges of an element differed by 0.01 e in the median, and by about 0.3 e at most, in perchlorates, where our DFT code's match a calculation with all the electrons."}, "notes": ["A Bader charge is not an oxidation state: in a salt it's usually smaller, and in an alloy it also counts how the atoms share the space.", "Our own script averages the atoms' charges, and gives any maximum of the density on a bond between two like atoms of a non-metal or metalloid to those atoms.", "The values leave out spin–orbit coupling.", "The remaining notes are on the crystal's structure and ground state.", "r²SCAN puts Cu's and Ag's filled d levels too high, so such a compound's gap is typically 0.6 to 1.1 eV too narrow, and can close."], "structure": {"cell": {"a": 14.15, "b": 3.83, "c": 10.599}, "sites": [["Tl", "4c", 0.1497, 0.25, 0.0244], ["Ag", "4c", 0.3087, 0.25, 0.2701], ["Sn", "4c", 0.4551, 0.25, 0.8564], ["S", "4c", 0.1059, 0.25, 0.5072], ["S", "4c", 0.3038, 0.25, 0.735], ["S", "4c", 0.4799, 0.25, 0.2857]], "relaxed_in": "r²SCAN", "starting_structure": "a calculated one from the Open Quantum Materials Database"}, "values": {"mean_charges_e": {"Tl": 0.6, "Ag": 0.39, "Sn": 1.67, "S": -0.89}, "mean_basin_volumes_Å3": {"Tl": 30.0, "Ag": 20.9, "Sn": 15.1, "S": 25.9}}, "ground_state": {"method": "r²SCAN", "program": "our DFT code", "energy_above_hull_meV_per_atom": 1, "magnetic_order": "none"}, "run_times": {"this_property": ["Our DFT code, r²SCAN single point with Bader charges (24 atoms, 72 k-points): 19 s on 16 vCPUs (Intel Xeon)."]}}